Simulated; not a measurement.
{"formula": "Cu3Al", "space_group": "Fm-3m", "property": "dilute substitutional solute", "of": {"solute": "P"}, "method": {"name": "r²SCAN supercell, relaxed in a fixed cell and corrected for its strain", "program": "dft", "known_error": "In pure non-magnetic metals, plain r²SCAN missed 22 measured heats of solution by 0.13 eV on average and up to 0.5, 32 changes of volume by 0.6 Å³ and up to 3.8, with transition metals' the worst, and 18 bindings with a vacancy by 0.07 eV and up to 0.2, and all three heats at saturation were 0.3 to 0.7 eV too high; no compound was checked."}, "notes": ["One atom of P took the place of one of Al or Cu in a supercell of 64 atoms that repeats every 10.0 Å, and the atoms were relaxed in the fixed cell. Each of three unlike sites was calculated.", "No site between the atoms was calculated. Each relaxation kept its starting symmetry, so a lower form with less would have been missed. Zero-point motion and the entropy of vibrations are left out.", "An element's sites are numbered in the order in which the structure lists them.", "The remaining notes are on the crystal's structure and ground state.", "A real form can lie above another if it is made at high pressure or temperature. DFT can also misrank two forms, as r²SCAN puts rutile above anatase, and hcp Co above bcc."], "structure": {"cell": {"a": 5.782}, "sites": [["Cu", "4a", 0, 0, 0], ["Cu", "8c", 0.25, 0.25, 0.25], ["Al", "4b", 0.5, 0.5, 0.5]], "relaxed_in": "r²SCAN", "starting_structure": "a calculated one from the Materials Project"}, "values": {"replaces": "Al", "heat_of_solution_from_its_element_eV": 0.39, "chemical_potential_of_the_replaced_atom_for_that_heat_from_its_element_eV": -0.61, "heat_of_solution_at_saturation_eV": 1.27, "change_of_volume_Å3_per_solute_atom": -0.1}, "ground_state": {"method": "r²SCAN", "program": "dft", "energy_above_hull_meV_per_atom": 17, "magnetic_order": "none"}, "notes_on_the_results": {"notes": ["Its heat of solution on Al is 0.39 eV, counted from black P (space group Cmce; measured enthalpies usually start from red P or else from white P, which lies higher). That is for the growth of the host that favours the solute most, with a chemical potential, counted from the element at 0 K, of −0.61 eV for Al, in equilibrium with solid Cu₁₀Al₃ (structure by analogy). It would be 0.78 eV on Cu1 and 0.83 eV on Cu2, in the growth that favours each. At saturation the heat on Al is 1.27 eV, with chemical potentials, counted from the elements at 0 K, of −0.88 eV for P and −0.61 eV for Al, in equilibrium with solid Cu₁₀Al₃ (structure by analogy) and solid AlP from the Materials Project. That heat depends on how stable solid Cu₁₀Al₃ really is, for which only a predicted structure was used. The higher that is, the less dissolves.", "Relaxing moves the nearest atoms: 14 Cu by between 0.11 Å inwards and 0.12 Å outwards. By the cell's stress and the host's bulk modulus, each atom of P would hardly change the crystal's volume, by −0.1 Å³. No moment was put on the solute.", "The remaining notes are on the crystal's structure and ground state.", "The crystal lies 17 meV per atom above another structure of this formula, one from the Materials Project in space group Pmmn."]}, "run_times": {"this_property": ["Choice of a supercell: 2 s on 16 vCPUs (Intel Xeon).", "r²SCAN single point, 3 runs (4 atoms, 3,456 k-points): 6 to 9 s each on 4 vCPUs (Intel Xeon), summing to 22 s.", "r²SCAN single point, 6 runs (64 atoms): from 31 s (3×3×3 k-mesh, spin-polarised) to 82 s (6×6×6 k-mesh) on 16 vCPUs (AMD EPYC), summing to 4.8 min.", "r²SCAN relaxation in a fixed cell, 6 runs (64 atoms, 3×3×3 k-mesh): from 19 s (4 steps) to 41 s (5 steps) on 16 vCPUs (AMD EPYC), summing to 2.9 min.", "Together these used 2.1 vCPU-hours.", "Its runs, timed or not, include those on the perfect crystal, but not any shared ones behind its elements' energies and its competing phases."]}}